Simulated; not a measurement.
{"property": "core-level binding energies and their shifts (XPS)", "surface": "amorphous Si₂N₂O with 1.7 NH₂, 3.4 OH and 3.4 NH per nm²", "species": "HfBr4 (hafnium tetrabromide), adsorbed whole. Its Hf is bonded to 2 N of the surface. It accepts 2 hydrogen bonds.", "series": ["Core levels after adsorption of compounds of Hf on amorphous Si₂N₂O with 1.7 NH₂, 3.4 OH and 3.4 NH per nm², changing the ligands"], "slab": "The slab was cut from a glass that learned NEP potentials quenched from the melt, and that r²SCAN+rVV10 relaxed to zero stress. Its lower part is held, and the cut bonds there are capped with H. The learned PET-MAD-S 1.6 annealed both the glass and the slab's top, and r²SCAN+rVV10 then chose among several forms. Here its cell has 38 N, 18 O, 35 Si, 24 H, Hf and 4 Br in all, on 1.18 nm², which makes 0.85 of the added species per nm². This is one patch of 1.2 nm² of one glass, whose sites differ from each other and from other patches'. Its top has tetrahedra that share an edge, which may be unusually reactive. The clean face is metastable, as a rearranged form of a slab of 115 atoms lies about 2.6 eV lower in r²SCAN+rVV10.", "definition": "A binding energy is the energy that takes one electron out of that atom's core shell, with the other electrons relaxed and the nuclei held, as in the main line of an X-ray photoelectron spectrum (XPS). It counts from the clean face's vacuum level, with the substrate's own lines held where they are on the clean face, as spectra are aligned in practice. A measured spectrum counts from the sample's Fermi level, and so lies several eV lower, so it's the distances between the lines here, the substrate's included, that compare with one. A shift is this line less the other, so that a positive one is a higher binding energy. Its initial-state part is the change in the depth of the shell's Kohn–Sham level without a hole, and its final-state part is the rest, which is negative where the hole is better screened. Satellites, multiplets and vibrations are left out.", "method": "Plane-wave PAW DFT in VASP 6.6.1, in r²SCAN, HSE06 and PBEsol, all on that one structure, with a cutoff of 450 eV, real-space projectors, Gaussian smearing of 0.05 eV, the Γ point, and the Coulomb kernel cut off across the vacuum. The PAW files are N_GW, O, Si_GW, H, Hf_sv_GW and Br_GW. Each energy is the difference of two self-consistent total energies, with and without the hole (ΔSCF). The hole is spherical and has no spin, and the rest of the core is frozen. The runs have no spin. The electron leaves the slab. Our own classical correction turns the thin slab, with a hole in every cell, into a thick solid with one hole. It treats the hole as a charge in a layered dielectric (after Komsa and Pasquarello, Phys. Rev. Lett. 110, 095505, 2013), whose permittivity is the slab's own answer to a field in r²SCAN. With a hole the bands' fillings are held, with few or no empty bands, so VASP's warnings of too few bands and of their order are expected. The energy is minimised until a step gains under 3 meV, or for at most 16 steps (twice, if those still gain over 30), in PBEsol from the ground state's orbitals, and then in each other functional from the last one's. That aims at the state which grows out of the ground state, though where the hole pulls an empty level down, electrons can drift into it. Charges are Bader's, from critic2, and count the hole's own. They're only a rough guide to a shift, since a hole makes its atom's basin swell, and the border between two atoms of one element moves easily. So a species' gain of Bader electrons overstates what the hole draws from the slab, most of all where its atom is bonded to the surface. A bond here is a distance within about 0.4 Å of the sum of two covalent radii.", "scale": "The calculation gives only differences, so each functional is made to match one measured line of each element, which no shift depends on: Hf 4f7/2 at 14.2 eV from the Fermi level in hafnium (as given by the X-Ray Data Booklet), with HSE06 made to match r²SCAN on HfCl4 gas instead; Br 3d5/2 at 77.36 eV in HBr gas (as given by Beach, 1985); N 1s at 405.52 eV in NH3 gas (as given by Jana and Herbert, 2023); O 1s at 539.9 eV in H2O gas (as given by Ozaki et al., 2016); Si 2p3/2 at 107.1 eV in SiH4 gas (our estimate from the 107.3 eV that Ozaki et al., 2016 give for Si 2p, which we take for the doublet's centre). ", "known_errors": "Our lab check was on OH, water and small molecules on oxides, half of them on TiO₂. r²SCAN missed 14 measured shifts between two lines of one element in one sample by 0.30 eV on average, or 11% of their mean size (HSE06 by 0.31 eV and PBEsol by 0.29 eV), and by 1.1 at most, and had the right sign in 14 of the 14 of 0.2 eV or more. It missed 4 distances between lines of unlike elements by 0.34 eV on average, or 0.16% (HSE06 by 0.26 eV and PBEsol by 0.53 eV), and by 0.5 at most. That met our own marks. It had no case like this one, with such a species on this sort of substrate, so these values' errors may be larger. A transition metal's own line in a compound is less sure: r²SCAN missed 6 measured shifts of Ti, Cr, Fe and Co between gases by 0.45 eV on average, or 18% (HSE06 by 0.30 eV). The scale of Hf is set in a metallic crystal, and carries over to other materials less well. On such scales r²SCAN's binding energies of gases were off from measurements by -0.1 to +0.1 eV for Sn, -1.2 to -0.3 eV for Ti, -1.1 to -0.3 eV for Cr, +0.3 to +0.4 eV for Fe and +0.2 to +0.9 eV for Co (at most 0.3%), and no other element was tested. A distance between such a line and another element's has that error too, and shifts between like compounds should be surer. On the molecules by which we chose the PAW files, r²SCAN's shifts differed on average from those of all-electron PySCF, whose whole core relaxes, by 0.04 eV for Hf (2%; 3 molecules; 0.25 eV in the final-state part alone), 0.08 eV for Br (3%; 4 molecules; 0.01 eV in the final-state part alone), 0.04 eV for N (1%; 8 molecules; 0.02 eV in the final-state part alone), 0.03 eV for O (2%; 8 molecules; 0.05 eV in the final-state part alone) and 0.18 eV for Si (7%; 6 molecules; 0.11 eV in the final-state part alone). In tests on a few insulators and semiconductors, a line moved by 0.03 eV on average and 0.16 at most with the holes twice as far apart, at the same coverage (21 holes, in PBEsol); by 0.03 eV on average and 0.10 at most with a thicker slab (9 holes, in PBEsol); by 0.01 eV on average and 0.08 at most with a finer k-mesh (15 holes, in PBEsol); by 0.03 eV on average and 0.13 at most with a cutoff of 600 eV and exact projectors (9 holes, in r²SCAN). Between our thin slabs of one compound, the distance of the substrate's own lines from each other varies by up to about 0.4 eV (0.7 in SrTiO₃). No shift of a surface species from a free molecule was checked against measurements, and such a one also has the error of the face's vacuum level. The lines are for this coverage, and include the field of the species in the other cells. In three PBEsol tests outside metals, a quarter of the coverage moved a line by 0.14 to 0.37 eV, or 14 to 27% of the species' change to the vacuum level. A line also depends on its structure: bonds 0.02 Å shorter moved one molecule's Hf 4f by 0.22 eV.", "substrate": {"about": "Its own lines are of a hole on one atom near the clean slab's middle, which is only 5 Å under its outermost atoms, moved by their initial-state shifts to the mean of that element's atoms there.", "binding_energy_eV": {"Si 2p3/2": {"r²SCAN": 106.66, "HSE06": 106.7, "PBEsol": 106.46}, "N 1s": {"r²SCAN": 402.2, "HSE06": 402.26, "PBEsol": 402.29}, "O 1s": {"r²SCAN": 536.35, "HSE06": 536.32, "PBEsol": 536.35}}, "standard_deviation_of_those_atoms'_levels_in_r²SCAN_eV": {"Si": 0.25, "N": 0.28, "O": 0.31}, "electronic_permittivity_in_the_slab's_middle_in_r²SCAN": 3.3, "change_of_the_vacuum_level_from_the_clean_face's_in_r²SCAN_eV": 1.19}, "lines": [{"line": "Hf 4f7/2", "atom": "Hf1", "which_is": "Hf in HfBr4, bonded to 4 Br, and to 2 N of the surface", "atoms_like_it_with_itself": 1, "bond_lengths_ang": {"Br": [2.49, 2.51, 2.57, 2.58], "surface N": [2.38, 2.47]}, "height_over_the_clean_face's_outermost_heavy_atom_ang": 1.4, "binding_energy_eV": {"r²SCAN": 22.12, "HSE06": 22.13, "PBEsol": 21.68}, "shifts": [{"from": "free HfBr4's Hf bonded to 4 Br", "eV": {"r²SCAN": -1.76, "HSE06": -1.75, "PBEsol": -1.82}, "initial-state_part_in_r²SCAN_eV": -0.89, "final-state_part_in_r²SCAN_eV": -0.87}], "in_r²SCAN": {"bader_charge_without_and_with_the_hole_e": [2.3, 2.21], "species'_gain_of_bader_electrons_with_the_hole": 0.22, "correction_for_the_hole's_images_already_included_eV": 3.1}}, {"line": "Br 3d5/2", "atom": "Br2", "which_is": "Br in HfBr4, bonded to Hf", "atoms_like_it_with_itself": 4, "bond_lengths_ang": {"Hf": [2.51]}, "height_over_the_clean_face's_outermost_heavy_atom_ang": 3.1, "binding_energy_eV": {"r²SCAN": 73.88, "HSE06": 73.9, "PBEsol": 73.9}, "shifts": [{"from": "free HfBr4's Br bonded to Hf", "eV": {"r²SCAN": -2.3, "HSE06": -2.31, "PBEsol": -2.29}, "initial-state_part_in_r²SCAN_eV": -1.49, "final-state_part_in_r²SCAN_eV": -0.81}], "in_r²SCAN": {"bader_charge_without_and_with_the_hole_e": [-0.58, 0.12], "species'_gain_of_bader_electrons_with_the_hole": 0.13, "range_of_the_like_atoms'_initial-state_shifts_from_this_one_eV": [-0.01, 0.23], "correction_for_the_hole's_images_already_included_eV": 3.2}}, {"line": "N 1s", "atom": "N3", "which_is": "surface N bonded to 2 H and Si, and to Hf of the species", "atoms_like_it_with_itself": 2, "bond_lengths_ang": {"H": [1.02, 1.02], "Si": [1.77], "species Hf": [2.47]}, "height_over_the_clean_face's_outermost_heavy_atom_ang": 0.0, "binding_energy_eV": {"r²SCAN": 404.38, "HSE06": 404.44, "PBEsol": 404.3}, "shifts": [{"from": "the substrate's own line", "eV": {"r²SCAN": 2.18, "HSE06": 2.17, "PBEsol": 2.01}, "initial-state_part_in_r²SCAN_eV": 1.55, "final-state_part_in_r²SCAN_eV": 0.63}], "in_r²SCAN": {"bader_charge_without_and_with_the_hole_e": [-1.66, -1.47], "correction_for_the_hole's_images_already_included_eV": 2.92}}], "agreement_of_the_functionals": {"shifts_whose_sign_they_agree_on": 3, "shifts_whose_sign_they_disagree_on": 0, "their_mean_span": "0.09 eV, or 4% of the shifts' mean size"}, "clean_face's_top_atoms'_binding_energies_in_r²SCAN_eV": ["N bonded to H and 2 Si, 1.9 Å deep: 402.54", "N bonded to H and 2 Si, 1.5 Å deep: 403.23", "N bonded to 2 H and Si, 0.0 Å deep: 403.89", "N bonded to 3 Si, 2.8 Å deep: 402.23"], "structure": {"about": "In Å, with z along the outward normal. The atoms with lines are numbered, and the rest of the species and the slab's nearest atoms follow.", "cell_ang": [[10.922, 0.0, 0.0], [0.068, 10.791, 0.0], [0.0, 0.0, 25.0]], "atoms": ["Hf1 0.00 0.00 0.00", "Br2 -1.37 -1.15 1.75", "N3 -0.77 -1.90 -1.39", "Br 0.81 1.96 1.30", "Br 2.17 -1.36 0.23", "Br -1.94 1.27 -1.12", "H -1.59 -2.17 -0.83", "H -0.06 -2.59 -1.17", "Si -1.12 -1.93 -3.12", "H 3.23 -2.94 -1.17", "N 1.10 0.92 -1.90", "H -3.83 -0.17 -1.26", "O -0.30 -0.65 -3.70", "O -0.55 -3.34 -3.71", "H 1.07 1.93 -1.68", "H -2.92 3.17 -3.01", "H 2.09 0.67 -1.84", "N -2.76 -1.90 -3.56", "O -4.70 -0.27 -1.67", "O 3.19 -3.59 -1.88", "H -5.03 2.61 -1.68", "N -4.86 2.36 -2.65", "Si 0.53 0.74 -3.55", "N -2.40 3.90 -3.49", "N -0.31 2.13 -4.19"]}, "run_times": ["the ground state of a slab in VASP, in PBEsol and then r²SCAN and then HSE06, with its answer to a field (120 atoms): 1,353 s on 16 vCPUs (AMD EPYC).", "a core hole of a slab in VASP, in PBEsol and then r²SCAN and then HSE06, 3 runs (120 atoms): 690 to 801 s each on 16 vCPUs (AMD EPYC)."]}